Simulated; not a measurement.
{"material": "A monolayer of NbOI₂, of NbOI₂'s type, at +4% strain along x (with y held)", "series": ["A monolayer of NbOI₂: the strain along x (with y held) changes"], "method": "Plane-wave PAW DFT in VASP, with static nuclei and a dipole correction, for a free-standing layer. It's relaxed in r²SCAN+rVV10 at 700 eV and 8×4 k-points, and everything is relaxed again in each of r²SCAN, PBEsol and LDA. The strain is from each method's own relaxed lattice (positive is tensile), and is held. No larger cell was tried, so an antipolar or other form could lie lower. HSE06 gives single points on the r²SCAN+rVV10 structures, at 450 eV and 6×4 k-points. Levels are generalised Kohn–Sham ones, on the mesh and the lines of symmetry, or for HSE06 on its mesh and at the main method's edges and valleys. Spin–orbit coupling is left out unless it's named, and starts with spin were tried in r²SCAN+rVV10. The layer's type of structure is assumed, and it may never have been made in that form. The polar form is tested by shaking it and relaxing it again without symmetry, in one cell. A reversal is the same in every cell, on the polar form's lattice. Its path is a climbing-image elastic band without symmetry, by way of the lowest of several forms that lie midway between the polarities. Any other of those that lies under that band's top gets a band too, and the lowest top, to within 1%, is the barrier. It's tested for a lower way beside it, by its curvatures or, if it's a midway form, by a shake. HSE06's barrier is only the highest of its energies at the summits and wells of r²SCAN+rVV10's path, and not its own saddle's. Real layers switch by nuclei and moving walls, so the barrier gives no coercive field or Curie temperature. The FFT grids are set by hand, so that compared runs share them, and VASP warns wherever one is under its accurate size.", "definitions": "The layer has metal–oxygen chains along x, which halogens bridge along y, in a rectangular cell of 8 atoms. Its polar shift is the metals' along x, from midway between their oxygens. The pairing is the difference between the long and short metal–metal distances along y. The polarisation is the dipole per area, from Berry phases on the straight way from no shift, and the effective charge is a metal's share of that dipole over the shift. The barrier is the top of the path over the polar form, with that form's lattice held.", "known_errors": ["Against measurements, r²SCAN+rVV10's mean absolute error, as a share of their mean, is 0.4% for lattice constants (16 values; 8% in changes between like cases, with 15 of 16 the right way; mark met); 21% for polar displacements in the types of NbOI₂ and CuInP₂S₆ (8 values, mostly too low; 33% in changes between like cases, with 5 of 5 the right way; mark missed); 5% for the metals' pairing in NbOI₂'s type (3 values, mostly too high; 16% in changes between like cases, with 3 of 3 the right way; mark met); and it's right on whether one cell is polar, antipolar or centred for 17 of 17 compounds (mark met). The marks are our own, and were set beforehand. Nearly all those measurements are of bulk crystals, and some at room temperature. They don't include the lattices of SnS, SnSe, GeS or GeSe, on which the methods differ far more.", "Polarisations and barriers weren't checked against measurements. In an early sample of these monolayers, r²SCAN+rVV10's barriers differ from the RPA's by 4.6% (4 cases, mostly above, and 8% at worst). A barrier depends steeply on the lattice. Repeats with other shakes and four times the search found no lower form, and moved the relaxed barriers by up to 0.2 meV a cell in SnS, GeSe and In₂Se₃, and 2.5 meV (0.9%) in CuInP₂S₆.", "In an early sample, Quantum ESPRESSO differs from VASP by 0.1% (2 cases, mostly below, and 0.8% at worst) in the polarisation, and 3.0% (2 cases, and 47% at worst) in the barrier. Each such percentage is the sum of the differences' sizes over the sum of the values'. A later case can differ by more than the sample's worst.", "Band edges and gaps weren't checked against measurements. These methods' gaps, HSE06's included, are usually under a free layer's quasiparticle gap."], "verdict": {"r²SCAN+rVV10": "The polar form is a local minimum.", "r²SCAN": "The polar form is a local minimum.", "PBEsol": "The polar form is a local minimum.", "LDA": "The polar form is a local minimum.", "methods_agree_on_whether_it_has_a_stable_polar_form": "yes"}, "form_relaxed_from_a_polar_start": {"r²SCAN+rVV10": {"lattice_A": [4.05, 7.511], "thickness_A": 4.57, "polar_shift_A": 0.243, "pairing_A": 1.26}, "r²SCAN": {"lattice_A": [4.072, 7.55], "thickness_A": 4.56, "polar_shift_A": 0.261, "pairing_A": 1.266}, "PBEsol": {"lattice_A": [4.014, 7.466], "thickness_A": 4.53, "polar_shift_A": 0.212, "pairing_A": 1.229}, "LDA": {"lattice_A": [3.987, 7.402], "thickness_A": 4.5, "polar_shift_A": 0.188, "pairing_A": 1.215}, "r²SCAN+rVV10_bonds_A": ["Nb: 1 O at 1.78, 1 O at 2.27, 2 I at 2.78, 2 I at 2.89"], "tension_along_x_and_y_N_per_m": {"r²SCAN+rVV10": [2.65, 0.18], "r²SCAN": [2.34, 0.18], "PBEsol": [2.61, 0.22], "LDA": [3.72, 0.24]}, "polarisation_pC_per_m": {"r²SCAN+rVV10": 210.0, "r²SCAN": 219.0, "PBEsol": 197.0, "LDA": 182.0, "HSE06": 205.0}, "effective_charge_e": {"r²SCAN+rVV10": 8.2, "r²SCAN": 8.0, "PBEsol": 8.7, "LDA": 8.9, "HSE06": 8.0}, "gap_eV": {"r²SCAN+rVV10": 1.429, "r²SCAN": 1.47, "PBEsol": 1.076, "PBEsol with spin–orbit coupling": 1.062, "LDA": 0.979, "HSE06": 2.12}, "valence_and_conduction_edges_against_the_vacuum_above_eV": {"r²SCAN+rVV10": [-5.541, -4.112], "r²SCAN": [-5.528, -4.058], "PBEsol": [-5.25, -4.173], "PBEsol with spin–orbit coupling": [-5.219, -4.157], "LDA": [-5.426, -4.447], "HSE06": [-5.936, -3.816]}, "their_places": {"r²SCAN+rVV10": ["X", "Y"], "PBEsol with spin–orbit coupling": ["X", "Y"], "HSE06": ["X", "Y"]}}, "other_forms'_energies_on_that_lattice_meV_per_cell": {"with no polar shift": {"r²SCAN+rVV10": 350.05, "r²SCAN": 434.67, "PBEsol": 221.23, "LDA": 150.98, "HSE06": 491.58}, "with the cell's two metals shifted opposite ways": {"r²SCAN+rVV10": 19.09, "r²SCAN": 21.21, "PBEsol": 13.09, "LDA": 9.81}}, "reversal_with_the_lattice_held": {"barrier_meV_per_cell": {"r²SCAN+rVV10": 176.76, "r²SCAN": 218.87, "PBEsol": 111.85, "LDA": 76.51, "HSE06": 247.11}, "methods_agree_that_the_top_is_above_the_polar_form": "yes", "route": {"r²SCAN+rVV10": "By the form with the cell's two metals shifted opposite ways, with a top on each side of that.", "r²SCAN": "By the form with the cell's two metals shifted opposite ways, with a top on each side of that.", "PBEsol": "By the form with the cell's two metals shifted opposite ways, with a top on each side of that.", "LDA": "By the form with the cell's two metals shifted opposite ways, with a top on each side of that."}, "r²SCAN+rVV10_path": {"note": "The second half is the first one's image.", "distance_over_all_atoms_A": [0.0, 0.08, 0.17, 0.26, 0.4, 0.51], "energy_meV_per_cell": [0.0, 10.2, 103.7, 176.8, 51.1, 19.1], "polar_shift_A": [0.24, 0.24, 0.18, 0.12, 0.03, 0.0], "bonds_at_the_top_A": ["Nb: 1 O at 1.78, 1 O at 2.27, 2 I at 2.78, 2 I at 2.89", "Nb: 1 O at 2.02, 1 O at 2.03, 2 I at 2.78, 1 I at 2.88, 1 I at 2.89"], "largest_force_left_at_the_top_eV_per_A": 0.012}}, "r²SCAN+rVV10_structure_relaxed_from_a_polar_start": {"cell_A": [[4.0496, 0.0, 0.0], [0.0, 7.5112, 0.0], [0.0, 0.0, 19.0]], "fractional_positions": {"Nb": "0.0606 0.7919 0.5000; 0.0606 0.2081 0.5000", "O": "0.5006 0.7887 0.5000; 0.5006 0.2113 0.5000", "I": "0.9995 0.0000 0.6202; 0.9995 0.0000 0.3798; 0.9902 0.5000 0.5982; 0.9902 0.5000 0.4018"}}, "run_times": ["r²SCAN+rVV10 relaxation in VASP, 4 runs (8 atoms): 785 to 1,819 s each on 32 vCPUs (AMD EPYC, Intel Xeon).", "r²SCAN+rVV10 relaxation in VASP, 5 runs (8 atoms): 365 to 1,875 s each on 16 vCPUs (AMD EPYC, Intel Xeon).", "r²SCAN+rVV10 single point and bands in VASP (8 atoms): 667 s on 32 vCPUs (AMD EPYC).", "r²SCAN+rVV10 elastic band in VASP, 3 runs (8 atoms): 1,839 to 4,515 s each on 32 vCPUs (AMD EPYC).", "r²SCAN+rVV10 Berry phases in VASP (8 atoms): 2,511 s on 32 vCPUs (AMD EPYC).", "r²SCAN relaxation in VASP, 3 runs (8 atoms): 480 to 1,645 s each on 16 vCPUs (AMD EPYC).", "r²SCAN single point and bands in VASP (8 atoms): 361 s on 32 vCPUs (AMD EPYC).", "r²SCAN relaxation in VASP, 3 runs (8 atoms): 520 to 920 s each on 32 vCPUs (AMD EPYC).", "r²SCAN elastic band in VASP, 2 runs (8 atoms): 1,940 to 3,874 s each on 32 vCPUs (AMD EPYC).", "r²SCAN Berry phases in VASP (8 atoms): 959 s on 32 vCPUs (AMD EPYC).", "PBEsol relaxation in VASP, 4 runs (8 atoms): 375 to 1,890 s each on 8 vCPUs (AMD EPYC, Intel Xeon).", "PBEsol single point and bands in VASP (8 atoms): 500 s on 16 vCPUs (AMD EPYC).", "PBEsol single point and bands with spin–orbit coupling in VASP (8 atoms): 1,333 s on 32 vCPUs (Intel Xeon).", "PBEsol relaxation in VASP, 3 runs (8 atoms): 701 to 1,074 s each on 16 vCPUs (AMD EPYC).", "PBEsol elastic band in VASP, 2 runs (8 atoms): 1,956 to 2,009 s each on 32 vCPUs (AMD EPYC).", "PBEsol Berry phases in VASP (8 atoms): 934 s on 16 vCPUs (AMD EPYC).", "LDA relaxation in VASP, 4 runs (8 atoms): 396 to 2,030 s each on 8 vCPUs (AMD EPYC, Intel Xeon).", "LDA single point and bands in VASP (8 atoms): 542 s on 16 vCPUs (AMD EPYC).", "LDA relaxation in VASP, 3 runs (8 atoms): 604 to 1,230 s each on 16 vCPUs (AMD EPYC).", "LDA elastic band in VASP, 2 runs (8 atoms): 1,933 to 1,963 s each on 32 vCPUs (AMD EPYC).", "LDA Berry phases in VASP (8 atoms): 987 s on 16 vCPUs (AMD EPYC).", "HSE06 single point in VASP, 4 runs (8 atoms): 1,252 to 3,346 s each on 32 vCPUs (AMD EPYC, Intel Xeon).", "r²SCAN+rVV10 single points with spin in VASP (8 atoms): 872 s on 32 vCPUs (AMD EPYC).", "r²SCAN+rVV10 single points with spin in VASP (8 atoms): 1,350 s on 16 vCPUs (Intel Xeon).", "HSE06 Berry phases in VASP (8 atoms): 2,059 s on 16 vCPUs (Intel Xeon)."]}